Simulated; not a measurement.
{"conductor": "Ir (fcc)", "boundary": "Σ9 (114)[1-10] symmetric tilt boundary", "disorientation_deg": 38.9, "guest": "B", "series": ["The resistance that guests add to the Σ9 (114)[1-10] symmetric tilt boundary of Ir (fcc)", "The resistance that B adds to conductors' grain boundaries"], "method": "Landauer transmission at zero bias between two semi-infinite perfect crystals, from plane-wave PAW DFT in our DFT code, in r²SCAN, PBEsol, LAK (the meta-GGA of Lebeda, Aschebrock and Kümmel) and PBEsol+SOC (with spin–orbit coupling), all on one structure. The junction's potential comes from a slab of 118 atoms, with about 15 Å or more of each crystal, k-points that span 38 Å or more, a Gaussian smearing of 0.1 eV and no search for lower electronic states. Each crystal's potential comes from a bulk run of its own. The plane waves fade out smoothly around 570 eV in r²SCAN, 330 eV in PBEsol, 570 eV in LAK and 330 eV in PBEsol+SOC. The conductance per area, G, is averaged over the electrons' energies at 300 K, with the atoms at rest, and is summed over 576 inequivalent k-points in r²SCAN, which the program refined. With G₁ and G₂ the perfect crystals' ballistic conductances, the specific resistance is 1/G − (1/G₁ + 1/G₂)/2, a formula that takes the arriving electrons' directions to be randomised. 1 fΩ m² is 10⁻¹⁵ Ω m². Those sizes and methods are of the cell with 3.19 guests per nm². The clean boundary has the same cutoffs, in its own repeat.", "structure_found_by": "The clean boundary is flat, ordered and at 0 K. 18,417 trials on interatomic potentials, ranked by the learned potential PET-MAD, proposed its forms. r²SCAN relaxed the best in a periodic bicrystal, whose boundaries are about 12 Å apart, and this is the lowest that ended soundly, or the simplest that ties with it. It was then set between two perfect crystals at r²SCAN's lattice, which were held at the offset of that bicrystal's grains, and r²SCAN relaxed the 23 Å between them again, in a slab with about 7 Å or more of each. At 0.8 guests per nm², a learned potential proposed the guest's sites, r²SCAN relaxed 7 of them, and the lowest sound one was taken. Each denser cell starts from that site in a smaller repeat, with no new search, so it needn't be the lowest form at its coverage, and whether it would form wasn't calculated. Every cell was relaxed as a bicrystal with guests at one of its two boundaries, whose grains could part and slide, and then between perfect crystals as the clean one was. The guests are an ordered array, and not a random one. The dilute guest had no moment over 0.1 μB, so no cell has spin.", "tests": "On 15 ordered grain boundaries in 11 conductors, 25 Å of each crystal in the slab changed the resistance by at most 0.5%. Relaxing a region about 10 Å thicker around each of those boundaries changed its resistance by at most 2%. As a second code, SIESTA with TBtrans repeated 200 of our smaller ordered boundaries in PBEsol, on the same structures and by the same formula. Of those, 95 had a guest, and 183 were drawn at random. It gave no result on 2 more. Our DFT code's whole resistance differed from SIESTA's by a median 1.3%, and by at most 20%. In seven null tests, in which the guest was the host's own atom in a shaken supercell, the resistance came within 1.5% of the clean boundary's, and our margin for a real change is twice that. Without the refined run, what the guests add in the main method moved by a median 0.2% of the clean boundary's resistance, and by at most 3%, in 51 cells of 19 cases. A null test at copper's coherent twin was then 3.6% off, so without that run the margin is 7% at a boundary that reflects under a tenth.", "lab_check": "We found no usable measurement of what a known amount of an impurity adds to a boundary's resistance. On elemental metals' clean boundaries this method missed its lab check, as in earlier studies, since real polycrystals resisted up to several times as much.", "doubts": ["Some of these results are doubtful; see the notes after them."], "the_dilute_site": {"about": "In r²SCAN, PBEsol and RPBE, on r²SCAN's structures, scaled to each method's lattice, at a fixed length and at 0 K. A negative energy favours the boundary over the guest's lowest site in the bulk. In 20 tests, twice the area moved such an energy by about 0.04 eV on average (3 to 6% of the mean size), and by 0.2 eV at most. The lab check above isn't of these energies.", "sort": "an added atom", "distance_from_the_boundary's_plane_A": 0.67, "segregation_energy_eV": {"r²SCAN": -1.68, "PBEsol": -1.9, "RPBE": -1.56}}, "by_coverage": [{"guests_per_nm2": 0.8, "guests'_spacing_along_their_rows_and_between_those_A": [10.9, 11.5], "doubts": ["Some of these results are doubtful; see the notes after them."], "results": {"r²SCAN": {"specific_resistance_fOhm_m2": 0.531, "conductance_per_fOhm_m2": 0.9799, "perfect_crystal's_ballistic_conductance_per_fOhm_m2": 2.04, "percent_of_channels_reflected": 52.1, "program's_estimate_of_the_k_sum's_error_in_the_conductance_percent": 0.8}, "PBEsol": {"specific_resistance_fOhm_m2": 0.525, "conductance_per_fOhm_m2": 0.9898, "perfect_crystal's_ballistic_conductance_per_fOhm_m2": 2.06, "percent_of_channels_reflected": 52.0, "program's_estimate_of_the_k_sum's_error_in_the_conductance_percent": 0.8}, "LAK": {"specific_resistance_fOhm_m2": 0.55, "conductance_per_fOhm_m2": 0.9556, "perfect_crystal's_ballistic_conductance_per_fOhm_m2": 2.01, "percent_of_channels_reflected": 52.5, "program's_estimate_of_the_k_sum's_error_in_the_conductance_percent": 0.7}, "PBEsol+SOC": {"specific_resistance_fOhm_m2": 0.559, "conductance_per_fOhm_m2": 0.9317, "perfect_crystal's_ballistic_conductance_per_fOhm_m2": 1.94, "percent_of_channels_reflected": 52.1, "program's_estimate_of_the_k_sum's_error_in_the_conductance_percent": 0.9}}, "clean_boundary's_specific_resistance_fOhm_m2": {"r²SCAN": 0.55, "PBEsol": 0.543, "LAK": 0.57, "PBEsol+SOC": 0.584}, "added_resistance_fOhm_m2": {"r²SCAN": -0.019, "PBEsol": -0.018, "LAK": -0.02, "PBEsol+SOC": -0.026}, "added_as_percent_of_the_clean": {"r²SCAN": -3, "PBEsol": -3, "LAK": -4, "PBEsol+SOC": -4}, "agreement": "All 4 methods with a value have it lower the resistance, by 3% to 4%.", "in_r²SCAN": {"guest's_neighbours_within_1.25_times_its_shortest_bonds_A": {"Ir": [2.07, 2.1, 2.1, 2.18, 2.18, 2.58]}, "widening_over_the_clean_boundary_A": 0.03, "grains'_slide_from_the_start_A": 0.1, "largest_change_in_a_distance_under_3.5_A_from_the_start_A": 0.11, "guest's_Bader_charge_e": 0.42}, "notes_on_the_results": {"doubts": ["In r²SCAN and PBEsol and LAK and PBEsol+SOC this cell or the clean one lacks the second, refined self-consistent run, so their difference is less sure."]}}, {"guests_per_nm2": 3.19, "guests'_spacing_along_their_rows_and_between_those_A": [2.7, 11.5], "doubts": ["Some of these results are doubtful; see the notes after them."], "results": {"r²SCAN": {"specific_resistance_fOhm_m2": 0.532, "conductance_per_fOhm_m2": 0.9805, "perfect_crystal's_ballistic_conductance_per_fOhm_m2": 2.05, "percent_of_channels_reflected": 52.2, "program's_estimate_of_the_k_sum's_error_in_the_conductance_percent": 0.6}, "PBEsol": {"specific_resistance_fOhm_m2": 0.525, "conductance_per_fOhm_m2": 0.9907, "perfect_crystal's_ballistic_conductance_per_fOhm_m2": 2.07, "percent_of_channels_reflected": 52.1, "program's_estimate_of_the_k_sum's_error_in_the_conductance_percent": 0.8}, "LAK": {"specific_resistance_fOhm_m2": 0.552, "conductance_per_fOhm_m2": 0.9546, "perfect_crystal's_ballistic_conductance_per_fOhm_m2": 2.02, "percent_of_channels_reflected": 52.7, "program's_estimate_of_the_k_sum's_error_in_the_conductance_percent": 0.6}, "PBEsol+SOC": {"specific_resistance_fOhm_m2": 0.554, "conductance_per_fOhm_m2": 0.9368, "perfect_crystal's_ballistic_conductance_per_fOhm_m2": 1.95, "percent_of_channels_reflected": 51.9, "program's_estimate_of_the_k_sum's_error_in_the_conductance_percent": 0.7}}, "clean_boundary's_specific_resistance_fOhm_m2": {"r²SCAN": 0.55, "PBEsol": 0.543, "LAK": 0.57, "PBEsol+SOC": 0.584}, "added_resistance_fOhm_m2": {"r²SCAN": -0.018, "PBEsol": -0.018, "LAK": -0.018, "PBEsol+SOC": -0.03}, "added_as_percent_of_the_clean": {"r²SCAN": -3, "PBEsol": -3, "LAK": -3, "PBEsol+SOC": -5}, "agreement": "All 4 methods with a value have it lower the resistance, by 3% to 5%.", "in_r²SCAN": {"guest's_neighbours_within_1.25_times_its_shortest_bonds_A": {"Ir": [2.06, 2.11, 2.11, 2.22, 2.22]}, "widening_over_the_clean_boundary_A": 0.11, "grains'_slide_from_the_start_A": 0.25, "largest_change_in_a_distance_under_3.5_A_from_the_start_A": 0.32, "guest's_Bader_charge_e": 0.45}, "notes_on_the_results": {"doubts": ["In r²SCAN and PBEsol and LAK and PBEsol+SOC this cell or the clean one lacks the second, refined self-consistent run, so their difference is less sure."]}}], "the_boundary": {"about": "In r²SCAN, for the clean boundary in the periodic bicrystal. A bond joins atoms within 3.28 Å. An atom is disturbed if its neighbours lie, as a root mean square, over a tenth of the shortest bond from their places in either grain.", "lattice_constants_A": [3.845, 3.845, 3.845], "energy_J_m2": 1.63, "excess_volume_A3_per_A2": 0.31, "repeat's_area_A2": 31.4, "the_boundary's_plane_is": "no mirror or glide plane", "disturbed_atoms_per_nm2": 38.3, "net_bonds_missing_per_nm2": 19.1, "shortest_distances_A": {"bicrystal": {"Ir–Ir": 2.56}, "bulk": {"Ir–Ir": 2.72}}}, "structure_at_3.19_guests_per_nm2": {"guest's_place_among_the_atoms_between_counted_from_0": 24, "repeat_in_the_plane_A": [[2.7188, 0.0, 0.0], [0.0, 11.5349, 0.0]], "lower_crystal": {"fills_the_heights_below_A": 0.018, "vectors_A": [[-2.7188, 0.0, 0.0], [0.0, -11.5349, 0.0], [1.3594, -4.4858, 0.4531]], "atoms_A": [["Ir", 2.04, 1.35, 5.682]]}, "atoms_between_A": [["Ir", 2.04, 9.042, 0.252], ["Ir", 0.68, 4.559, 0.699], ["Ir", 2.04, 0.065, 1.152], ["Ir", 0.68, 7.124, 1.61], ["Ir", 2.04, 2.634, 2.046], ["Ir", 0.68, 9.687, 2.532], ["Ir", 2.04, 5.2, 2.96], ["Ir", 0.68, 0.714, 3.405], ["Ir", 2.04, 7.768, 3.888], ["Ir", 0.68, 3.269, 4.303], ["Ir", 2.04, 10.339, 4.791], ["Ir", 0.68, 5.844, 5.222], ["Ir", 2.04, 1.339, 5.682], ["Ir", 0.68, 8.439, 6.166], ["Ir", 2.04, 3.892, 6.544], ["Ir", 0.68, 10.96, 7.052], ["Ir", 2.04, 6.525, 7.477], ["Ir", 0.68, 1.953, 7.932], ["Ir", 2.04, 9.064, 8.491], ["Ir", 0.68, 4.618, 8.699], ["Ir", 2.04, 0.04, 9.519], ["Ir", 0.68, 7.092, 9.757], ["Ir", 2.04, 2.81, 10.068], ["Ir", 0.68, 9.465, 10.889], ["B", 0.68, 0.727, 10.982], ["Ir", 0.68, 4.984, 11.265], ["Ir", 2.04, 7.284, 12.164], ["Ir", 0.68, 2.312, 12.297], ["Ir", 2.04, 11.36, 12.482], ["Ir", 2.04, 4.544, 13.43], ["Ir", 0.68, 9.193, 13.693], ["Ir", 2.04, 2.06, 14.471], ["Ir", 0.68, 6.578, 14.588], ["Ir", 2.04, 11.033, 15.145], ["Ir", 0.68, 4.0, 15.69], ["Ir", 2.04, 8.46, 15.983], ["Ir", 0.68, 1.381, 16.615], ["Ir", 2.04, 5.929, 16.934], ["Ir", 0.68, 10.379, 17.407], ["Ir", 2.04, 3.344, 17.933], ["Ir", 0.68, 7.845, 18.293], ["Ir", 2.04, 0.765, 18.84], ["Ir", 0.68, 5.282, 19.22], ["Ir", 2.04, 9.751, 19.679], ["Ir", 0.68, 2.7, 20.173], ["Ir", 2.04, 7.196, 20.578], ["Ir", 0.68, 0.131, 21.074], ["Ir", 2.04, 4.635, 21.502], ["Ir", 0.68, 9.11, 21.956], ["Ir", 2.04, 2.062, 22.423], ["Ir", 0.68, 6.554, 22.854], ["Ir", 2.04, 11.031, 23.326]], "upper_crystal": {"fills_the_heights_above_A": 23.548, "vectors_A": [[2.7188, 0.0, 0.0], [0.0, 11.5349, 0.0], [-1.3594, 4.4858, 0.4531]], "atoms_A": [["Ir", 0.68, 10.396, 17.43]]}}, "notes_on_the_results": {"doubts": ["Few or none of the search's random starts led straight to this form, so a lower one may well exist."]}, "run_times": ["r²SCAN relaxation between two leads, in our DFT code (81 atoms): 20 s on one H200.", "r²SCAN relaxation of a bicrystal and its third vector, in our DFT code (201 atoms): 35 s on one H100.", "r²SCAN relaxation of a bicrystal and its third vector, in our DFT code (200 atoms): 287 s on 32 vCPUs (AMD EPYC).", "r²SCAN relaxation between two leads, in our DFT code (325 atoms): 71 s on one H100.", "r²SCAN transmission in our DFT code, 2 runs (118 to 469 atoms): 121 to 1,733 s each on one H100.", "PBEsol transmission in our DFT code, 2 runs (118 to 469 atoms): 115 to 566 s each on one H100.", "LAK transmission in our DFT code, 2 runs (118 to 469 atoms): 132 to 1,571 s each on one H100.", "transmission in our DFT code, with no result as it ran out of memory: 210 s on one H100.", "PBEsol+SOC transmission in our DFT code, in which at least one calculation stopped for want of memory: 3 s on 32 vCPUs (AMD EPYC 9755).", "PBEsol+SOC transmission in our DFT code, 3 runs (117 to 469 atoms): 280 to 7,385 s each on one H100.", "r²SCAN transmission in our DFT code (117 atoms): 1,799 s on 32 vCPUs (Intel Xeon).", "PBEsol transmission in our DFT code (117 atoms): 1,664 s on 32 vCPUs (Intel Xeon).", "LAK transmission in our DFT code (117 atoms): 1,402 s on 32 vCPUs (AMD EPYC 9755).", "r²SCAN relaxation of a bicrystal and its third vector, in our DFT code, 2 runs (50 to 51 atoms): 145 to 148 s each on 16 vCPUs (AMD EPYC 9755, Intel Xeon).", "r²SCAN relaxation between two leads, in our DFT code (82 atoms): 384 s on 32 vCPUs (AMD EPYC 9755)."]}